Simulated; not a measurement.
{"formula": "MoPd2Pt3", "space_group": "Cmmm", "property": "Bader charges", "method": {"name": "r²SCAN, with Bader's analysis of the density", "program": "our DFT code", "known_error": "In our tests on over 100 crystals, our DFT code's and VASP's mean charges of an element differed by 0.01 e in the median, and by about 0.3 e at most, in perchlorates, where our DFT code's match a calculation with all the electrons."}, "notes": ["Sites are numbered by element in the order of the structure's list, and are given only where an element's atoms differ by 0.05 e or more.", "A Bader charge is not an oxidation state: in a salt it's usually smaller, and in an alloy it also counts how the atoms share the space.", "Our own script averages the atoms' charges, and gives any maximum of the density on a bond between two like atoms of a non-metal or metalloid to those atoms.", "Electrons between the atoms, as in an electride, count as an atom's unless the density has a maximum there.", "The values leave out spin–orbit coupling."], "values": {"mean_charges_e": {"Mo": 1.25, "Pd": -0.05, "Pt": -0.38}, "charges_of_unlike_sites_e": {"Pt1": -0.44, "Pt2": -0.35}, "mean_basin_volumes_Å3": {"Mo": 12.4, "Pd": 14.2, "Pt": 16.5}}, "structure": {"cell": {"a": 3.918, "b": 11.696, "c": 3.945}, "sites": [["Mo", "2a", 0, 0, 0], ["Pd", "4i", 0, 0.339, 0], ["Pt", "2c", 0.5, 0, 0.5], ["Pt", "4j", 0, 0.1636, 0.5]], "relaxed_in": "r²SCAN", "starting_structure": "a calculated one from the Alexandria database"}, "ground_state": {"method": "r²SCAN", "program": "our DFT code", "energy_above_hull_meV_per_atom": 33, "magnetic_order": "none"}, "run_times": {"this_property": ["Our DFT code, r²SCAN single point with Bader charges (6 atoms, 972 k-points): 26 s on 4 vCPUs (AMD EPYC)."]}}